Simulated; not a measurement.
{"formula": "SrSn3", "space_group": "R-3m", "property": "surface energy and work function", "of": {"face": "(0 0 0 1)", "termination": "Sr, with 3 Sn at 0.34 Å beneath it as cut"}, "method": {"name": "r²SCAN on a slab", "program": "dft", "known_error": "In our r²SCAN tests, work functions were 0.2 eV too low on average and up to 0.7 (37 faces of 16 crystals), and five elements' mean surface energies within 21% of measurement; compounds' are untested."}, "notes": ["The surface stress is rough: in our test on one face of a metal, it went from 0.8 to 1.9 N/m with the mesh and the thickness.", "The cut breaks 14.5 Sr–Sn (3.56 Å) bonds per nm², for the two new faces together.", "The slab is bare and stoichiometric. A learned potential (PET-OMat) chose its cut and starting positions, from which r²SCAN relaxed it. A reconstruction may have been missed, and no other thickness was tried.", "The values leave out spin–orbit coupling.", "The remaining notes are on the crystal's structure and ground state.", "r²SCAN puts grey tin, the reference for Sn, about 0.1 eV per atom too far below white tin, the metal (against the real difference in Mehl et al., arXiv:2010.07168). So a metal's formation energy can be about 0.1 eV too high for each Sn atom, as our fit to measured intermetallics also finds, with a wide scatter. That changes its energy above the hull only where elemental Sn is a competing phase."], "caution": "Some of these results are doubtful; see the notes after them.", "structure": {"cell": {"a": 6.918, "c": 34.377}, "sites": [["Sr", "6c", 0, 0, 0.138], ["Sr", "6c", 0, 0, 0.2969], ["Sn", "18h", 0.1451, 0.8549, 0.4519], ["Sn", "18h", 0.1556, 0.8444, 0.0464]], "relaxed_in": "r²SCAN", "starting_structure": "a calculated one from the Materials Project", "slab": {"atoms": 16, "thickness_A": 11.5, "surface_cell": {"a": 6.92, "b": 6.92, "gamma": 120.0}}}, "values": {"surface_energy_J_per_m2": 0.34, "work_function_eV": 3.3, "tensile_surface_stress_averaged_over_directions_N_per_m": 0.0, "outer_atoms_move_out_from_slab_middle_A": {"Sr": -0.09}}, "ground_state": {"method": "r²SCAN", "program": "dft", "energy_above_hull_meV_per_atom": 63, "magnetic_order": "none"}, "notes_on_the_results": {"notes": ["The atoms of so soft a crystal can stay where the learned potential left them, with forces under the limit, so the outer atoms' moves are unsure.", "Another cut of this face gives 0.45 J/m²."]}, "run_times": {"this_property": ["The learned potential PET-OMat, first guess at the structure, which DFT may not use (16 atoms): 11 s on 4 vCPUs (AMD EPYC).", "The learned potential PET-OMat, screening and relaxations of candidate slabs, 3 runs (at most 112 atoms): from 66 s (1 face) to 5.3 min (14 faces) on 16 vCPUs (Intel Xeon), summing to 7.9 min.", "r²SCAN relaxation in a fixed cell, 5 runs (cell with vacuum): from 16 s (16 atoms, 36 k-points, 4 steps) to 3.6 min (32 atoms, 18 k-points, 20 steps) on 16 vCPUs (AMD EPYC), summing to 6.6 min.", "r²SCAN single point, 2 runs (16 atoms, 64 k-points, cell with vacuum): 28 to 29 s each on 4 vCPUs (AMD EPYC).", "r²SCAN single point, 5 runs: from 43 s (16 atoms, 440 k-points) to 73 s (16 atoms, 480 k-points) on 16 vCPUs (AMD EPYC), summing to 4.8 min.", "r²SCAN single point (16 atoms, 384 k-points): 2.1 min on 4 vCPUs (Intel Xeon 6975P-C).", "Together these used 5.3 vCPU-hours.", "These runs were for 5 cuts of its faces together."]}}